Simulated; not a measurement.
{"formula": "Sr2Mn(BO3)2", "space_group": "C2/m", "property": "magnetic ground state among collinear orders", "method": {"name": "r²SCAN+U (U = 1.7 eV on Mn)", "program": "dft", "known_error": "On oxides and halides with a U in our tests, it told rightly whether a magnet has a net moment or is an antiferromagnet in 158 of 184, missed measured ordered moments by 0.3 μB on average, and gave an order to 10 of 11 that really have none. Its competing phases and elements may have used one too. Put on one zero, their energies agreed within 0.13 meV per atom in nine of ten, but about one magnetic run in fifty ended in another state."}, "notes": ["The moments are spins alone, and a site's is that within a sphere whose radius is about 0.4 of its atom's shortest bond.", "In our tests on oxides of divalent Mn or Ni, the gap in r²SCAN with a U was mostly too narrow, by up to 1.8 eV."], "caution": "Some of these results are doubtful; see the notes after them.", "structure": {"cell": {"a": 9.175, "b": 5.186, "c": 6.234, "beta": 118.79}, "sites": [["Sr", "4i", 0.2074, 0, 0.6875], ["Mn", "2a", 0, 0, 0], ["B", "4i", 0.4449, 0, 0.2434], ["O", "4i", 0.2765, 0, 0.1573], ["O", "8j", 0.0322, 0.2708, 0.283]], "relaxed_in": "r²SCAN+U (U = 1.7 eV on Mn)", "starting_structure": "a calculated one from the Open Quantum Materials Database"}, "values": {"magnetic_order": "antiferromagnetic", "kind_of_order_is_decided_in_this_method": true, "net_moment_μB_per_formula_unit": 0.0, "site_moments_μB": {"Mn": [4.25, -4.25]}, "list_of_orders": [{"order": "the ground state's order (spins opposed in all of the Mn–Mn pairs at 5.19 Å, half at 5.27 Å, all at 6.23 Å and half at 6.25 Å)", "energy_meV_per_magnetic_atom": -5.8}, {"order": "spins opposed in all of the Mn–Mn pairs at 5.19 Å, half at 5.27 Å, none at 6.23 Å and half at 6.25 Å", "energy_meV_per_magnetic_atom": -5.1}, {"order": "spins opposed in none of the Mn–Mn pairs at 5.19 Å, all at 5.27 Å, all at 6.23 Å and none at 6.25 Å", "energy_meV_per_magnetic_atom": -2.1}, {"order": "spins opposed in none of the Mn–Mn pairs at 5.19 Å, all at 5.27 Å, none at 6.23 Å and all at 6.25 Å", "energy_meV_per_magnetic_atom": -1.5}, {"order": "parallel spins", "energy_meV_per_magnetic_atom": 0}]}, "ground_state": {"method": "r²SCAN+U", "program": "dft", "energy_above_hull_meV_per_atom": 0}, "notes_on_the_results": {"notes": ["By their coarse meshes of k-points, the list's energies can be several meV off.", "Spins are opposed in all of the Mn–Mn pairs at 5.19 Å and in half at 5.27 Å. The spins form alternating (1 1 −1) layers, 3.9 Å apart.", "This is the lowest state found from six collinear starts. The list's distances and energies, per Mn, are from rougher runs with fewer k-points, on the structure relaxed from parallel spins. With the full k-points, and relaxed only where that promised a gain, this state lies 5.8 meV per Mn below parallel spins. Relaxing this order promised next to no gain, so its structure is the one to which the parallel start relaxed. The list leaves out further states, from −0.9 up."]}}